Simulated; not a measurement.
{"formula": "V3S2", "space_group": "I4/mmm", "property": "band gap", "method": {"name": "HSE06, without phonons or spin–orbit coupling", "program": "dft", "known_error": "In our tests HSE06 left no gap in two magnets that are measured to have one of about 1 eV or more."}, "notes": ["The calculation keeps the crystal's symmetry, so it could miss a gap that needs orbitals or charges to order, or atoms to pair.", "The remaining notes are on the crystal's structure and ground state.", "r²SCAN+rVV10 can give a metal moments that are too large, or that the real one lacks, and can choose the wrong order."], "caution": "The crystal's structure or ground state is in some doubt; see the notes after the results.", "values": {"band_gap_eV": 0.0}, "structure": {"cell": {"a": 3.115, "c": 15.376}, "sites": [["V", "2a", 0, 0, 0], ["V", "4e", 0, 0, 0.4011], ["S", "4e", 0, 0, 0.1603]], "relaxed_in": "r²SCAN+rVV10", "starting_structure": "a guess, made by putting other elements into a known structure and scaling its cell"}, "ground_state": {"method": "r²SCAN+rVV10", "program": "dft", "energy_above_hull_meV_per_atom": 211, "band_gap_eV": 0.0, "magnetic_order": "antiferromagnetic", "kind_of_order_is_decided_in_this_method": false}, "notes_on_the_results": {"notes": ["HSE06's result is from a start with a U on the d or f orbitals (but none in the result), which ends 2 meV per atom below the usual start, with no atom moved.", "The remaining notes are on the crystal's structure and ground state.", "The magnetic order is undecided, since the lowest states are too close to rank with confidence."]}, "run_times": {"this_property": ["HSE06 single point with band energies, 2 runs (10 atoms, 98 k-points, bands at 10 k-points, spin-polarised): 4.3 to 9.2 min each on 16 vCPUs (AMD EPYC).", "PBEsol+U single point, 3 runs (10 atoms, 25 k-points, spin-polarised): 5 to 7 s each on 4 vCPUs (AMD EPYC), summing to 17 s.", "PBEsol+U search for the lowest filling of the orbitals (10 atoms, 25 k-points, spin-polarised, light settings): 60 s on 4 vCPUs (AMD EPYC).", "PBEsol+U single point, 3 runs (10 atoms, 25 k-points, spin-polarised): 8 to 12 s each on 4 vCPUs (AMD EPYC), summing to 29 s.", "HSE06 single point (10 atoms, 98 k-points, spin-polarised): 94 s on 16 vCPUs (AMD EPYC).", "Together these used 4.1 vCPU-hours."]}}